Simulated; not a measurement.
{"formula": "K4NaZn3F12", "space_group": "Im-3m", "property": "optical response and colour of a metal", "method": {"name": "r²SCAN", "program": "dft", "known_error": "In our tests on 21 metals, its reflectance near 633 nm missed the measured one by 4 percentage points in the median, but by 19 to 28 in copper, TiN and AuAl₂, and in an earlier test by 38 in VN."}, "notes": ["The spectrum is that of independent particles, without local fields or spin–orbit coupling. The free electrons' damping isn't calculated, but taken as 0.1 eV. The transitions between bands are smeared by 0.1 eV, and their lifetimes, which would smooth peaks and dips, are left out.", "A reflectance is a flat surface's at normal incidence, and the colour is that of its mirror reflection in daylight. They and ε are means over polarisations. The film is free-standing and has that mean ε, and the sunlight is AM1.5G. The sphere is far smaller than the wavelength, and a value for a range is a mean over photon energy.", "These are the figures of the magnetic order that is given, and can change much with that order. The plasma energy and colour can be far off if the moments are false.", "The lowest plasmon is taken as the first energy at which ε₁ rises through zero with an ε₂ under 2, or under 5 if that zero is sharp. The strongest peak of energy loss can lie far higher.", "The remaining notes are on the crystal's structure and ground state.", "Without a U, r²SCAN can turn an insulating oxide or halide with moments into a metal.", "r²SCAN can give a metal moments that are too large, or that the real one lacks, and can choose the wrong order."], "caution": "The crystal's structure or ground state is in some doubt; see the notes after the results.", "structure": {"cell": {"a": 8.16}, "sites": [["K", "8c", 0.25, 0.25, 0.25], ["Na", "2a", 0, 0, 0], ["Zn", "6b", 0, 0.5, 0.5], ["F", "12d", 0.25, 0, 0.5], ["F", "12e", 0.2682, 0, 0]], "relaxed_in": "r²SCAN", "starting_structure": "a calculated one from the Alexandria database"}, "values": {"unscreened_plasma_energy_of_free_electrons_eV": 1.09, "lowest_plasmon_eV": 0.9, "interband_onset_eV": null, "width_of_clear_window_above_plasmon_eV": 2.02, "reflectance_percent": {"450 nm": 5, "550 nm": 3, "633 nm": 2, "650 nm": 1}, "permittivity_at_633_nm": {"ε1": 1.6, "ε2": 0.18}, "interband_ε2": {"0.5 eV": 1.1, "0.75 eV": 0.23, "1 eV": 0.08, "1.25 eV": 0.28, "1.5 eV": 0.75, "2 eV": 0.15, "3 eV": 1.4, "5 eV": 0.0}, "colour_CIELAB": {"L*": 19, "a*": 1, "b*": -12, "C*": 12}, "sunlight_absorbed_by_an_opaque_piece_percent": 90, "daylight_through_a_10_nm_film_percent": 97, "absorption_of_a_small_sphere_in_water_um2_per_um3": {"400 to 700 nm": 3.5, "700 to 1350 nm": 2.9}, "mean_interband_ε2_from_800_to_2500_nm": 0.35}, "ground_state": {"method": "r²SCAN", "program": "dft", "energy_above_hull_meV_per_atom": 0, "magnetic_order": "ferromagnetic", "kind_of_order_is_decided_in_this_method": false}, "notes_on_the_results": {"notes": ["With the transitions between bands, the lowest plasmon lies at 0.90 eV, where the mean ε₁ rises through zero and ε₂, with the free electrons' part, is 0.27.", "Up to 8 eV, the mean ε₂ of the transitions between bands has local peaks of 0.84 at 1.6 eV, 0.43 at 2.4 eV and 1.3 at 3.0 eV. It is already over 1 at 0.3 eV, the lowest energy that is looked at, so no onset is given. But it falls under 1 higher up. Counting only energies below 5 eV, it stays there longest from 0.51 eV, and that stretch ends at 2.92 eV. It stays under 1 from the plasmon up to 2.92 eV, which is a clear window of 2.02 eV.", "Between 0.5 and 5 eV, a small sphere of it in water absorbs with its most prominent peak at 0.60 eV, where its cross-section for each volume is 57 μm² per μm³ and ε is −3.2 + 1.1i. The sphere's plasmon needs ε₁ near −3.5 and a small ε₂.", "The remaining notes are on the crystal's structure and ground state.", "The ground state's Fermi level lies about 0.2 eV below a gap of about 5.7 eV, with 1 hole between them for every 20 atoms. A functional without exact exchange, or a high symmetry, can spread out a carrier that the real crystal traps."]}, "run_times": {"this_property": ["r²SCAN single point with independent-particle optics (20 atoms, 7×7×7 k-mesh, 168 bands, k·p interpolation between the k-points, spin-polarised): 30 s on 16 vCPUs (Intel Xeon)."]}}